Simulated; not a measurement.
{"formula": "Fe2O(SO4)2·7H2O", "space_group": "P-1", "property": "band gap", "method": {"name": "HSE06, without phonons or spin–orbit coupling", "program": "dft", "known_error": "In our tests on 44 magnetic insulators of 3d metals, HSE06 missed the measured gap, mostly an edge of absorption, by 0.7 eV on average, and was usually too wide."}, "notes": ["The least direct gap is taken within one spin.", "Excitations within a partly filled d shell can absorb light far below this gap.", "Coordinates of k are in the reciprocal axes of the conventional cell.", "The remaining notes are on the crystal's structure and ground state.", "r²SCAN+U+rVV10 can choose the wrong magnetic order, or give one to a crystal that really has none."], "structure": {"cell": {"a": 6.587, "b": 8.68, "c": 11.479, "alpha": 98.79, "beta": 95.7, "gamma": 90.14}, "sites": [["Fe", "2i", 0.1454, 0.4086, 0.4352], ["Fe", "2i", 0.2278, 0.4302, 0.7395], ["H", "2i", 0.0294, 0.8094, 0.467], ["H", "2i", 0.0558, 0.86, 0.6054], ["H", "2i", 0.0659, 0.7534, 0.2169], ["H", "2i", 0.1113, 0.1336, 0.7354], ["H", "2i", 0.1684, 0.9055, 0.7967], ["H", "2i", 0.1947, 0.7937, 0.0529], ["H", "2i", 0.3114, 0.8761, 0.174], ["H", "2i", 0.3436, 0.9521, 0.7236], ["H", "2i", 0.311, 0.1209, 0.2807], ["H", "2i", 0.34, 0.3765, 0.9594], ["H", "2i", 0.3807, 0.9903, 0.3548], ["H", "2i", 0.4523, 0.6506, 0.6811], ["H", "2i", 0.5301, 0.3331, 0.8838], ["H", "2i", 0.4709, 0.361, 0.1847], ["S", "2i", 0.0752, 0.3153, 0.1448], ["S", "2i", 0.4399, 0.715, 0.4326], ["O", "2i", 0.0383, 0.1935, 0.4618], ["O", "2i", 0.0299, 0.5323, 0.8473], ["O", "2i", 0.0468, 0.2368, 0.7312], ["O", "2i", 0.0633, 0.812, 0.912], ["O", "2i", 0.1166, 0.4937, 0.597], ["O", "2i", 0.1438, 0.2864, 0.2687], ["O", "2i", 0.1948, 0.9547, 0.7284], ["O", "2i", 0.2589, 0.3242, 0.0838], ["O", "2i", 0.2598, 0.7747, 0.1298], ["O", "2i", 0.2865, 0.5907, 0.3828], ["O", "2i", 0.3428, 0.8636, 0.4622], ["O", "2i", 0.4037, 0.395, 0.8891], ["O", "2i", 0.3963, 0.0293, 0.2803], ["O", "2i", 0.4091, 0.6281, 0.7558], ["O", "2i", 0.4164, 0.2738, 0.6579], ["O", "2i", 0.4428, 0.3306, 0.4597]], "relaxed_in": "r²SCAN+U+rVV10 (U = 2.5 eV on Fe)", "starting_structure": "a measured one from the Crystallography Open Database"}, "values": {"band_gap_eV": 3.9, "gap_type": "indirect, but nearly direct", "valence_top_at": "Γ", "conduction_bottom_at": "zone-boundary point k = (0.5, 0, 0)", "least_direct_gap_eV": 3.92, "least_direct_gap_at": "Γ", "sizes_of_the_largest_moments_within_atomic_spheres_μB": {"Fe": 3.98, "O": 0.13}}, "ground_state": {"method": "r²SCAN+U+rVV10", "program": "dft", "energy_above_hull_meV_per_atom": 0, "band_gap_eV": 2.82, "magnetic_order": "ferrimagnetic"}, "notes_on_the_results": {"notes": ["Both edges belong to the spin of the negative moments.", "The remaining notes are on the crystal's structure and ground state.", "Its volume ends 5% smaller than in the measured structure from which it began. The calculation leaves out thermal and zero-point expansion.", "Its opposed Fe moments are equal, as in an antiferromagnet, and it counts as ferrimagnetic only because no symmetry relates their sites."]}, "run_times": {"this_property": ["HSE06 single point with band energies (68 atoms, 12 k-points, bands at 5 k-points, spin-polarised): 70 s on 32 vCPUs (AMD EPYC)."]}}